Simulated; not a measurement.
{"formula": "La2Ti2O7", "space_group": "Cmc2_1", "property": "electronic permittivity and Born charges", "method": {"name": "HSE06 perturbation theory, with the ions held, on the structure from r²SCAN", "program": "dft", "known_error": "In our tests of HSE06 on 19 crystals without moments, the electronic permittivity was typically 2% from the measured one, and at worst 35% too low."}, "notes": ["The indices and the reflectance, at normal incidence, hold well below the gap and above the vibrations, and the polarisability is by Clausius and Mossotti's relation. A single permittivity is a mean over directions, and the single index and the reflectance follow from the mean electronic permittivity. The principal indices are listed lowest first, and the birefringence is their spread.", "Tensors have x along a and y in the plane of a and b, and a Born tensor is that of the atom at its site's listed position, with a row for each direction of the field. An element's sites are numbered in the structure's order.", "The structure's stability wasn't tested in HSE06.", "The remaining notes are on the crystal's structure and ground state.", "A real form can lie above another if it is made at high pressure or temperature. DFT can also misrank two forms, as r²SCAN puts rutile above anatase, and hcp Co above bcc.", "In a wide-gap oxide of Ti, V, Nb, Ta, Mo or W, the gap in r²SCAN is typically 0 to 15% below the measured edge of absorption, by our tests."], "caution": "The crystal's structure or ground state is in some doubt; see the notes after the results.", "structure": {"cell": {"a": 3.907, "b": 25.595, "c": 5.585}, "sites": [["La", "4a", 0, 0.0524, 0], ["La", "4a", 0, 0.2021, 0.4172], ["Ti", "4a", 0, 0.337, 0.4585], ["Ti", "4a", 0, 0.4391, 0.9979], ["O", "4a", 0, 0.0497, 0.5286], ["O", "4a", 0, 0.1535, 1.0008], ["O", "4a", 0, 0.2805, 0.6737], ["O", "4a", 0, 0.2977, 0.1939], ["O", "4a", 0, 0.3829, 0.8103], ["O", "4a", 0, 0.4078, 0.3178], ["O", "4a", 0, 0.4889, 0.7387]], "relaxed_in": "r²SCAN", "starting_structure": "a measured one from the Crystallography Open Database"}, "values": {"electronic_permittivity": 4.71, "refractive_index": 2.17, "principal_refractive_indices": [2.127, 2.182, 2.202], "birefringence": 0.075, "reflectance_below_the_gap": 0.136, "electronic_polarisability_Å3_per_formula_unit": 18.4, "electronic_permittivity_tensor": [[4.85, 0, 0], [0, 4.52, 0], [0, 0, 4.76]], "born_charges_e": [{"site": "La1", "mean": 4.18, "tensor": [[4.53, 0, 0], [0, 3.86, -0.21], [0, -0.36, 4.15]]}, {"site": "La2", "mean": 4.45, "tensor": [[4.51, 0, 0], [0, 4.26, 0.56], [0, 0.26, 4.59]]}, {"site": "Ti1", "mean": 5.42, "tensor": [[5.79, 0, 0], [0, 5.38, 0.18], [0, -0.4, 5.08]]}, {"site": "Ti2", "mean": 5.31, "tensor": [[5.57, 0, 0], [0, 4.71, -0.19], [0, 0, 5.64]]}, {"site": "O1", "mean": -2.84, "tensor": [[-4.62, 0, 0], [0, -1.71, -0.01], [0, 0, -2.2]]}, {"site": "O2", "mean": -2.84, "tensor": [[-4.76, 0, 0], [0, -2.04, -0.1], [0, -0.22, -1.73]]}, {"site": "O3", "mean": -2.84, "tensor": [[-2.44, 0, 0], [0, -3.14, 0.35], [0, 0.5, -2.94]]}, {"site": "O4", "mean": -2.59, "tensor": [[-2.01, 0, 0], [0, -2.33, -0.92], [0, -0.95, -3.44]]}, {"site": "O5", "mean": -2.5, "tensor": [[-1.62, 0, 0], [0, -3.18, -1.24], [0, -1.25, -2.69]]}, {"site": "O6", "mean": -2.94, "tensor": [[-2.48, 0, 0], [0, -3.03, 0.98], [0, 1.06, -3.31]]}, {"site": "O7", "mean": -2.8, "tensor": [[-2.49, 0, 0], [0, -2.77, 0.84], [0, 0.89, -3.14]]}]}, "ground_state": {"method": "r²SCAN", "program": "dft", "energy_above_hull_meV_per_atom": 6, "magnetic_order": "none"}, "notes_on_the_results": {"notes": ["The remaining notes are on the crystal's structure and ground state.", "The crystal lies 6 meV per atom above another structure of this formula, a measured one (COD 1001022) in space group P2_1."]}, "run_times": {"this_property": ["HSE06 single point (22 atoms, 15 k-points): 92 s on 16 vCPUs (AMD EPYC).", "HSE06 DFPT permittivity and Born charges with their ground state (22 atoms, 15 k-points): 9.1 min on 16 vCPUs (AMD EPYC).", "Together these used 2.8 vCPU-hours."]}}